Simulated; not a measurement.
{"formula": "CsRbBeBr4", "space_group": "P2_1/m", "property": "relaxed structure and formation energy", "method": {"name": "r²SCAN+rVV10", "program": "dft"}, "notes": ["A learned potential took the relaxation's first steps, and DFT finished it. No distortion of lower symmetry was looked for, except any that an order of spins or orbitals brings, so the crystal may be unstable against one.", "The hull is built from a list of measured and predicted phases of these elements, in the same method. Most of those were relaxed by a learned potential and then loosely by DFT, which in a few left the potential's cell as it was.", "A label such as Br1 counts that element's sites, in the structure's order.", "The formation energy is relative to bcc Cs, bcc Rb, hcp Be and solid Br₂.", "Our list of phases has no other structure of this formula, so none was compared.", "The gap of a halide in r²SCAN+rVV10 is typically 25 to 35% too narrow, by our tests."], "structure": {"cell": {"a": 6.754, "b": 7.289, "c": 10.069, "beta": 111.17}, "sites": [["Cs", "2e", 0.1415, 0.25, 0.3931], ["Rb", "2e", 0.2978, 0.25, 0.9725], ["Be", "2e", 0.6546, 0.25, 0.7755], ["Br", "2e", 0.8242, 0.25, 0.0118], ["Br", "2e", 0.8785, 0.25, 0.6643], ["Br", "4f", 0.4556, 0.0046, 0.7199]], "relaxed_in": "r²SCAN+rVV10", "before_relaxation": {"source": "a calculated one from the Alexandria database", "space_group": "P2_1/m", "cell": {"a": 7.166, "b": 7.452, "c": 10.322, "beta": 109.56}, "sites": [["Cs", "2e", 0.1733, 0.25, 0.405], ["Rb", "2e", 0.2945, 0.25, 0.9684], ["Be", "2e", 0.6768, 0.25, 0.7836], ["Br", "2e", 0.8261, 0.25, 0.0102], ["Br", "2e", 0.8896, 0.25, 0.6713], ["Br", "4f", 0.4823, 0.0119, 0.7278]]}}, "values": {"formation_energy_eV_per_atom": -1.727, "energy_above_hull_meV_per_atom": 0, "cohesive_energy_eV_per_atom": 3.36, "band_gap_eV": 5.28, "gap_is_direct": false, "least_direct_gap_eV": 5.3, "density_g_per_cm3": 3.93, "volume_Å3_per_atom": 33.02, "magnetic_order": "none", "dimensions_of_bonding": 3, "is_polar": false, "nearest_neighbours_Å": {"Be–Br": 2.18, "Rb–Br": 3.36, "Cs–Br": 3.66}, "neighbours": {"Cs": "10 Br at 3.66 to 4.21 Å and 1 Be at 4.15 Å [1 more Br at 4.73 Å]", "Rb": "9 Br at 3.36 to 3.75 Å and 1 Be at 3.63 Å", "Be": "4 Br (1 at 2.18, 2 at 2.19 and 1 at 2.24 Å) [BeBr₄ tetrahedron]", "Br1": "1 Be at 2.24 Å, 4 Rb (1 at 3.36, 1 at 3.43 and 2 at 3.75 Å) and 1 Cs at 3.66 Å", "Br2": "1 Be at 2.18 Å, 1 Rb at 3.36 Å and 3 Cs (2 at 3.69 and 1 at 3.76 Å)", "Br3": "1 Be at 2.19 Å, 2 Rb at 3.48 and 3.57 Å and 3 Cs (1 at 3.67, 1 at 3.79 and 1 at 4.21 Å)"}, "lowest_mixture_of_other_formulas": [{"formula": "Cs2BeBr4", "space_group": "Pnma", "share_of_atoms": 0.5, "formation_energy_eV_per_atom": -1.754, "structure_is_by_analogy": true}, {"formula": "Rb2BeBr4", "space_group": "P2_1/c", "share_of_atoms": 0.5, "formation_energy_eV_per_atom": -1.699, "structure_is_by_analogy": true}], "energy_above_that_mixture_meV_per_atom": -1}, "notes_on_the_results": {"notes": ["No moments survive from a start with parallel spins.", "The band gap is indirect, from the zone-boundary point k = (0.5, 0, 0) to Γ. The least direct gap lies at Γ. Here k is in the reciprocal axes of the conventional cell."], "on_the_method": {"known_error": "On compounds with a large volume per atom in our tests, it missed measured formation enthalpies by 0.06 eV per atom and volumes by 1.7% on average. Its competing phases and elements may have used any of our builds. Put on one zero, their energies agreed within 0.13 meV per atom in nine of ten, but about one magnetic run in fifty ended in another state."}}, "run_times": {"relaxation_and_ground_state": ["The learned potential PET-MAD, first guess at the structure, which DFT may not use (14 atoms): 10 s on 4 vCPUs (AMD EPYC).", "r²SCAN+rVV10 single point (14 atoms, 24 k-points, spin-polarised): 25 s on 4 vCPUs (Intel Xeon).", "r²SCAN+rVV10 single point (14 atoms, 90 k-points): 8 s on 16 vCPUs (Intel Xeon).", "r²SCAN+rVV10 relaxation (14 atoms, 24 k-points, 5 steps): 13 s on 16 vCPUs (Intel Xeon).", "r²SCAN+rVV10 single point with band energies, 2 runs (14 atoms, 24 k-points): 10 s (bands at 25 k-points) and 14 s (bands at 76 k-points) on 16 vCPUs (Intel Xeon).", "r²SCAN+rVV10 single point with band energies (14 atoms, 24 k-points, bands at 10 k-points): 9 s on 4 vCPUs (AMD EPYC).", "Together these used 15 vCPU-minutes."]}}